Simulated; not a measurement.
{"formula": "Y3ZnIn2", "space_group": "P4/mmm", "property": "optical response and colour of a metal", "method": {"name": "r²SCAN", "program": "dft", "known_error": "In our tests on 21 metals, its reflectance near 633 nm missed the measured one by 4 percentage points in the median, but by 19 to 28 in copper, TiN and AuAl₂, and in an earlier test by 38 in VN."}, "notes": ["The spectrum is that of independent particles, without local fields or spin–orbit coupling. The free electrons' damping isn't calculated, but taken as 0.1 eV. The transitions between bands are smeared by 0.1 eV, and their lifetimes, which would smooth peaks and dips, are left out.", "A reflectance is a flat surface's at normal incidence, and the colour is that of its mirror reflection in daylight. They and ε are means over polarisations. The film is free-standing and has that mean ε, and the sunlight is AM1.5G. The sphere is far smaller than the wavelength, and a value for a range is a mean over photon energy.", "The lowest plasmon is taken as the first energy at which ε₁ rises through zero with an ε₂ under 2, or under 5 if that zero is sharp. The strongest peak of energy loss can lie far higher. Over 8 eV ε₁ often grazes zero, so the plasmon can be many eV wide, and another zero could have counted. Its energy hasn't been tested against measurement."], "structure": {"cell": {"a": 3.637, "c": 11.4}, "sites": [["Y", "1a", 0, 0, 0], ["Y", "2g", 0, 0, 0.3499], ["Zn", "1d", 0.5, 0.5, 0.5], ["In", "2h", 0.5, 0.5, 0.1769]], "relaxed_in": "r²SCAN", "starting_structure": "a guess, made by putting other elements into a known structure and scaling its cell"}, "values": {"unscreened_plasma_energy_of_free_electrons_eV": 3.21, "least_unscreened_plasma_energy_over_polarisations_eV": 2.52, "polarisation_of_plasmon_and_onset": "across c", "lowest_plasmon_eV": 12.57, "interband_onset_eV": null, "reflectance_percent": {"450 nm": 60, "550 nm": 57, "633 nm": 59, "650 nm": 58}, "permittivity_at_633_nm": {"ε1": -0.07, "ε2": 28}, "interband_ε2": {"0.5 eV": 16, "0.75 eV": 19, "1 eV": 24, "1.25 eV": 32, "1.5 eV": 32, "2 eV": 26, "3 eV": 13, "5 eV": 5.0}, "plasmonic_quality_−ε1/ε2_at_633_nm": 0.0, "colour_CIELAB": {"L*": 81, "a*": 1, "b*": -2, "C*": 2}, "sunlight_absorbed_by_an_opaque_piece_percent": 43, "daylight_through_a_10_nm_film_percent": 19, "width_of_hyperbolic_range_eV": 0.0, "absorption_of_a_small_sphere_in_water_um2_per_um3": {"400 to 700 nm": 14, "700 to 1350 nm": 3.9}, "mean_interband_ε2_from_800_to_2500_nm": 26}, "ground_state": {"method": "r²SCAN", "program": "dft", "energy_above_hull_meV_per_atom": 25, "magnetic_order": "none"}, "notes_on_the_results": {"notes": ["The free electrons' plasma energy is 3.21 eV (3.5 across c and 2.5 along c). The plasmon is given for light polarised across c, where the crystal conducts best. That polarisation's ε₁ first rises through zero at 0.64 eV, but with an ε₂ of 14 that is too damped to count as a plasmon. The lowest zero that is sharp, or has little loss, is the plasmon at 12.57 eV.", "Up to 8 eV, the mean ε₂ of the transitions between bands has local peaks of 35 at 1.4 eV and 7.5 at 6.1 eV. For light polarised across c, the ε₂ of the transitions between bands is already over 1 at 0.3 eV, the lowest energy that is looked at, so no onset is given. A clear window, in which it stays under 1 just above the plasmon, is looked for only where the plasmon lies under 5 eV.", "At 633 nm, by axis, ε is −1.4 + 30i across c and 2.6 + 24i along c. Depending on the polarisation, it reflects 61% across c and 55% along c, a contrast of 6 points.", "The absorption of a small sphere of it in water has no strong, clear peak between 0.5 and 5 eV, but rises to 91 μm² per μm³ by 5 eV. The sphere's plasmon needs ε₁ near −3.5 and a small ε₂.", "From 1.94 eV to 2.24 eV, ε₁ is negative for one polarisation and positive for another, and that is the widest of several such stretches. But to count as hyperbolic it has to be larger in size than ε₂ in both, and no such range is 0.05 eV wide. Within that stretch it comes nearest at 2.00 eV, where ε is −3.1 + 28i across c and 2.5 + 24i along c."]}, "run_times": {"this_property": ["r²SCAN single point with independent-particle optics (6 atoms, 392 k-points, 95 bands, k·p interpolation between the k-points): 72 s on 4 vCPUs (Intel Xeon)."]}}